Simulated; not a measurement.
{"formula": "MnScWO6", "space_group": "P4_2nm", "property": "Bader charges", "method": {"name": "r²SCAN+U (U = 1.7 eV on Mn and 3 eV on W), with Bader's analysis of the density", "program": "our DFT code", "known_error": "In our tests on over 100 crystals, our DFT code's and VASP's mean charges of an element differed by 0.01 e in the median, and by about 0.3 e at most, in perchlorates, where our DFT code's match a calculation with all the electrons."}, "notes": ["A Bader charge is not an oxidation state: in a salt it's usually smaller, and in an alloy it also counts how the atoms share the space.", "Our own script averages the atoms' charges, and gives any maximum of the density on a bond between two like atoms of a non-metal or metalloid to those atoms.", "The values leave out spin–orbit coupling.", "The remaining notes are on the crystal's structure and ground state.", "In our tests on oxides, the gap in r²SCAN with a U missed measured ones by 0.5 eV on average, and was about as often too wide as too narrow.", "r²SCAN+U can choose the wrong magnetic order, or give one to a crystal that really has none."], "values": {"mean_charges_e": {"Mn": 1.9, "Sc": 2.14, "W": 3.22, "O": -1.21}, "mean_basin_volumes_Å3": {"Mn": 7.8, "Sc": 8.3, "W": 8.6, "O": 12.8}}, "structure": {"cell": {"a": 4.743, "c": 9.043}, "sites": [["Mn", "2a", 0, 0, 0], ["Sc", "2a", 0, 0, 0.3311], ["W", "2a", 0, 0, 0.6645], ["O", "4c", 0.1841, 0.1841, 0.834], ["O", "4c", 0.1902, 0.1902, 0.5172], ["O", "4c", 0.2065, 0.2065, 0.1619]], "relaxed_in": "r²SCAN+U (U = 1.7 eV on Mn and 3 eV on W)", "starting_structure": "a calculated one from the Alexandria database"}, "ground_state": {"method": "r²SCAN+U", "program": "our DFT code", "energy_above_hull_meV_per_atom": 34, "magnetic_order": "antiferromagnetic"}, "run_times": {"this_property": ["Our DFT code, r²SCAN+U single point with Bader charges (36 atoms, 96 k-points, spin-polarised): 86 s on 16 vCPUs (AMD EPYC)."]}}